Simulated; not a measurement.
{"formula": "PdRhF6", "space_group": "P2_1/c", "property": "infrared spectrum", "method": {"name": "r²SCAN, from the harmonic vibrations at Γ and the Born charges, with those charges from Berry phases, and with the electronic permittivity in HSE06", "program": "dft", "known_error": "In our tests of r²SCAN on 200 measured infrared and Raman lines of 41 crystals, half of the frequencies were within 1.6% and nine in ten within 7%, soft ones worst, but no intensity was compared with a measurement; none of those tests was on a magnet."}, "notes": ["In our tests HSE06's electronic permittivity was 5% below the measured one in MnO, and 7 to 25% below PBEsol+U's in four oxides.", "By symmetry, the optical modes are 9Ag + 9Bg, seen in Raman spectra alone; and 14Au + 13Bu, seen in infrared spectra alone.", "Only a few kinds of bond are examined in naming a mode's motion, so it may also stretch others.", "The lines are at their harmonic, transverse frequencies. Stability away from Γ wasn't calculated. Intensities are areas, averaged over directions and for a mole of the formula as it's written. A relative one has the largest as 100, and is null where symmetry forbids the line. Brackets give the direction of the field that is absorbed. Only the main shares of the kinetic energy are given.", "The remaining notes are on the crystal's structure and ground state.", "r²SCAN can choose the wrong magnetic order, or give one to a crystal that really has none."], "caution": "Some of these results are doubtful; see the notes after them.", "structure": {"cell": {"a": 4.931, "b": 5.336, "c": 9.026, "beta": 122.28}, "sites": [["Pd", "2a", 0, 0, 0], ["Rh", "2d", 0.5, 0, 0.5], ["F", "4e", 0.0988, 0.1765, 0.4271], ["F", "4e", 0.2634, 0.6838, 0.4243], ["F", "4e", 0.4136, 0.0509, 0.2642]], "relaxed_in": "r²SCAN", "starting_structure": "a calculated one from the Alexandria database"}, "values": {"infrared_active_lines": 27, "strongest_line_cm-1": 519, "its_intensity_km_per_mol": 716, "total_intensity_km_per_mol": 1953, "highest_polar_longitudinal_frequency_cm-1": 600, "lines": [{"frequency_cm-1": 60, "symmetry": "Bu (⊥ b)", "relative_intensity": 0, "raman_active": false, "kinetic_energy": "Pd 36%, Rh 33%, F 31%"}, {"frequency_cm-1": 68, "symmetry": "Au (∥ b)", "relative_intensity": 0, "raman_active": false, "kinetic_energy": "Pd 35%, Rh 34%, F 31%"}, {"frequency_cm-1": 98, "symmetry": "Ag", "relative_intensity": null, "raman_active": true, "kinetic_energy": "F 100%"}, {"frequency_cm-1": 123, "symmetry": "Au (∥ b)", "relative_intensity": 0, "raman_active": false, "kinetic_energy": "Pd 44%, Rh 37%, F 19%"}, {"frequency_cm-1": 140, "symmetry": "Bg", "relative_intensity": null, "raman_active": true, "kinetic_energy": "F 100%"}, {"frequency_cm-1": 157, "symmetry": "Bg", "relative_intensity": null, "raman_active": true, "kinetic_energy": "F 100%"}, {"frequency_cm-1": 160, "symmetry": "Au (∥ b)", "relative_intensity": 0, "raman_active": false, "kinetic_energy": "F 46%, Pd 33%, Rh 20%"}, {"frequency_cm-1": 161, "symmetry": "Ag", "relative_intensity": null, "raman_active": true, "kinetic_energy": "F 100%"}, {"frequency_cm-1": 180, "symmetry": "Au (∥ b)", "relative_intensity": 1, "raman_active": false, "kinetic_energy": "F 77%, Pd 20%"}, {"frequency_cm-1": 184, "symmetry": "Ag", "relative_intensity": null, "raman_active": true, "kinetic_energy": "F 100%"}, {"frequency_cm-1": 186, "symmetry": "Bu (⊥ b)", "relative_intensity": 9, "raman_active": false, "kinetic_energy": "F 58%, Pd 37%"}, {"frequency_cm-1": 186, "symmetry": "Au (∥ b)", "relative_intensity": 5, "raman_active": false, "kinetic_energy": "F 92%"}, {"frequency_cm-1": 208, "symmetry": "Bu (⊥ b)", "relative_intensity": 5, "raman_active": false, "kinetic_energy": "F 62%, Pd 29%"}, {"frequency_cm-1": 209, "symmetry": "Au (∥ b)", "relative_intensity": 1, "raman_active": false, "kinetic_energy": "F 44%, Rh 28%, Pd 28%"}, {"frequency_cm-1": 211, "symmetry": "Bu (⊥ b)", "relative_intensity": 1, "raman_active": false, "kinetic_energy": "F 78%"}, {"frequency_cm-1": 219, "symmetry": "Bu (⊥ b)", "relative_intensity": 7, "raman_active": false, "kinetic_energy": "F 51%, Rh 28%, Pd 20%"}, {"frequency_cm-1": 228, "symmetry": "Au (∥ b)", "relative_intensity": 6, "raman_active": false, "kinetic_energy": "F 63%, Pd 28%"}, {"frequency_cm-1": 229, "symmetry": "Bu (⊥ b)", "relative_intensity": 8, "raman_active": false, "kinetic_energy": "Pd 40%, Rh 35%, F 26%"}, {"frequency_cm-1": 232, "symmetry": "Bg", "relative_intensity": null, "raman_active": true, "kinetic_energy": "F 100%"}, {"frequency_cm-1": 237, "symmetry": "Bg", "relative_intensity": null, "raman_active": true, "kinetic_energy": "F 100%"}, {"frequency_cm-1": 254, "symmetry": "Ag", "relative_intensity": null, "raman_active": true, "kinetic_energy": "F 100%"}, {"frequency_cm-1": 258, "symmetry": "Au (∥ b)", "relative_intensity": 8, "raman_active": false, "kinetic_energy": "Rh 43%, F 41%, Pd 16%"}, {"frequency_cm-1": 272, "symmetry": "Bu (⊥ b)", "relative_intensity": 0, "raman_active": false, "kinetic_energy": "F 61%, Rh 28%"}, {"frequency_cm-1": 294, "symmetry": "Bg", "relative_intensity": null, "raman_active": true, "kinetic_energy": "F 100%"}, {"frequency_cm-1": 304, "symmetry": "Ag", "relative_intensity": null, "raman_active": true, "kinetic_energy": "F 100%"}, {"frequency_cm-1": 314, "symmetry": "Ag", "relative_intensity": null, "raman_active": true, "kinetic_energy": "F 100%"}, {"frequency_cm-1": 325, "symmetry": "Bg", "relative_intensity": null, "raman_active": true, "kinetic_energy": "F 100%"}, {"frequency_cm-1": 349, "symmetry": "Bu (⊥ b)", "relative_intensity": 3, "raman_active": false, "kinetic_energy": "F 79%", "motion": "stretches Pd–F"}, {"frequency_cm-1": 354, "symmetry": "Au (∥ b)", "relative_intensity": 0, "raman_active": false, "kinetic_energy": "F 72%, Pd 18%", "motion": "stretches Pd–F"}, {"frequency_cm-1": 429, "symmetry": "Au (∥ b)", "relative_intensity": 0, "raman_active": false, "kinetic_energy": "F 76%"}, {"frequency_cm-1": 441, "symmetry": "Bu (⊥ b)", "relative_intensity": 0, "raman_active": false, "kinetic_energy": "F 78%"}, {"frequency_cm-1": 447, "symmetry": "Bu (⊥ b)", "relative_intensity": 0, "raman_active": false, "kinetic_energy": "F 75%"}, {"frequency_cm-1": 455, "symmetry": "Bg", "relative_intensity": null, "raman_active": true, "kinetic_energy": "F 100%", "motion": "stretches Rh–F"}, {"frequency_cm-1": 458, "symmetry": "Ag", "relative_intensity": null, "raman_active": true, "kinetic_energy": "F 100%", "motion": "stretches Rh–F"}, {"frequency_cm-1": 459, "symmetry": "Au (∥ b)", "relative_intensity": 2, "raman_active": false, "kinetic_energy": "F 75%, Pd 15%"}, {"frequency_cm-1": 485, "symmetry": "Bg", "relative_intensity": null, "raman_active": true, "kinetic_energy": "F 100%", "motion": "stretches Rh–F"}, {"frequency_cm-1": 488, "symmetry": "Ag", "relative_intensity": null, "raman_active": true, "kinetic_energy": "F 100%", "motion": "stretches Rh–F"}, {"frequency_cm-1": 506, "symmetry": "Ag", "relative_intensity": null, "raman_active": true, "kinetic_energy": "F 100%", "motion": "stretches Rh–F"}, {"frequency_cm-1": 516, "symmetry": "Bg", "relative_intensity": null, "raman_active": true, "kinetic_energy": "F 100%", "motion": "stretches Rh–F and Pd–F"}, {"frequency_cm-1": 519, "symmetry": "Bu (⊥ b)", "relative_intensity": 100, "raman_active": false, "kinetic_energy": "F 72%, Rh 28%", "motion": "stretches Rh–F"}, {"frequency_cm-1": 532, "symmetry": "Au (∥ b)", "relative_intensity": 4, "raman_active": false, "kinetic_energy": "F 72%, Rh 26%", "motion": "stretches Rh–F"}, {"frequency_cm-1": 544, "symmetry": "Bu (⊥ b)", "relative_intensity": 40, "raman_active": false, "kinetic_energy": "F 79%, Rh 17%", "motion": "stretches Rh–F and Pd–F"}, {"frequency_cm-1": 546, "symmetry": "Au (∥ b)", "relative_intensity": 0, "raman_active": false, "kinetic_energy": "F 78%, Rh 20%", "motion": "stretches Rh–F"}, {"frequency_cm-1": 553, "symmetry": "Bu (⊥ b)", "relative_intensity": 19, "raman_active": false, "kinetic_energy": "F 80%", "motion": "stretches Rh–F and Pd–F"}, {"frequency_cm-1": 553, "symmetry": "Au (∥ b)", "relative_intensity": 54, "raman_active": false, "kinetic_energy": "F 79%", "motion": "stretches Rh–F and Pd–F"}]}, "ground_state": {"method": "r²SCAN", "program": "dft", "energy_above_hull_meV_per_atom": 25, "magnetic_order": "antiferromagnetic"}, "notes_on_the_results": {"notes": ["For one entry of the Born tensor of the site Rh, r²SCAN gives 0.19 e and HSE06 gives 2.29 e. So large a difference is rare in our runs, and either calculation's Born charges may be far off, as may any figure that rests on them.", "The Born charges, as means over directions and each element's atoms, are 3.78 for Pd, 1.12 for Rh and −0.82 for F. A line's dipole needn't follow from the mean Born charges, since their principal values run from 0.00 to 2.78 for Rh and from −2.44 to −0.12 for F.", "The remaining notes are on the crystal's structure and ground state.", "Another structure of this formula, one built by analogy with a form of NiRhF₆, in space group R-3, lies 10 meV per atom below the crystal.", "Without a U, the gap in r²SCAN of a compound with moments on an open d shell can be several times too narrow."]}, "run_times": {"this_property": ["r²SCAN finite-difference Γ-point phonons with their ground state (16 atoms, 200 k-points, spin-polarised): 9.7 min on 16 vCPUs (AMD EPYC).", "r²SCAN single point with Berry-phase polarisation, 25 runs (16 atoms, 280 k-points, spin-polarised): 25 to 38 s each on 16 vCPUs (AMD EPYC), summing to 12 min.", "HSE06 single point (16 atoms, 36 k-points, spin-polarised): 23 s on 16 vCPUs (AMD EPYC).", "HSE06 DFPT permittivity and Born charges with their ground state (16 atoms, 36 k-points, further k-points of its own for the field's response, spin-polarised): 4.9 min on 32 vCPUs (AMD EPYC).", "Together these used 8.6 vCPU-hours."]}}